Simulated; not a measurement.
{"material": "amorphous SiO₂/largely crystalline HfO₂ with an oxide layer of 75% Ge and 25% Zr", "family": "dipole layers between amorphous silica and largely crystalline hafnia", "design": {"dopant": "Zr", "codopant": "Ge", "share": 75}, "added_cations_1e14_per_cm2": {"Ge": 5.44, "Zr": 1.81}, "method": "Learned potentials made this structure. NEP89 quenched the two films, and PET-MAD relaxed them, and then, with every mass set to 25 u, melted the middle of the stack at 5000 K, held it at 3200 K for 4.5 ps, cooled it to 1400 K in 9 ps and then to 100 K, and relaxed it. r²SCAN at 500 eV (PAW, Γ point, dipole correction) then relaxed it for up to 12 steps, towards 0.12 eV/Å. Atoms tagged 0 stayed where the potentials put them, and those tagged 2 moved as one body. The undoped stacks' and crystalline oxides' values were calculated beforehand in the DFT code, with the same PAW files. A threshold shift is the vacuum step of a blank, which is the same stack with a layer of HfO₂, less this stack's.", "check_against_measurements": "This method missed its check: for six elements, differences between mean shifts were 0.32 V off, where 0.25 was allowed and predicting no change gives 0.44. That supports a large change's direction, and not its size. The other quantities are unchecked. No measured shift was compared for Ge. No measured shift was compared for Zr.", "limits": "There is no silicon channel, gate metal or fixed charge, and the layer was put at the interface by hand. The potentials have no explicit long-range electrostatics. PET-MAD's energies favour large dipoles more than r²SCAN's do, so it probably exaggerates differences between layers. The slab's free faces can set its gap. The melt's height is fixed by an assumed volume for each oxide, which the added thickness mostly repeats.", "note": "This is one small glass. Its step scatters from glass to glass by 0.6 to 1.2 V, depending on the layer, so only the mean of many is a prediction. A state's shares are as the DFT code divides it among the atoms, and another division would give other shares.", "zero_of_the_shifts": "The blank only adds HfO₂ to HfO₂, which should shift nothing, yet its vacuum step lies 0.26 ± 0.05 V from that of the stack with no layer, for an unknown cause. So the zero of these shifts is unsure by about that much, and those from the blank were mostly more negative than the measured ones. This layer's mean shift is negative from the blank and positive from the stack with no layer, so the calculation doesn't show which way it moves a threshold.", "threshold_shift_of_all_cells_V": {"mean": -0.076, "standard_error": 0.07, "cells": 124, "mean_from_the_stack_with_no_layer": 0.179}, "r2SCAN": {"vacuum_step_hafnia_less_silica_eV": -0.712, "slab_gap_eV": 3.802, "highest_filled_state_shares": {"Si": 0.0, "O": 0.95, "Hf": 0.05, "Ge": 0.0, "Zr": 0.0}, "lowest_empty_state_shares": {"Si": 0.02, "O": 0.61, "Hf": 0.09, "Ge": 0.26, "Zr": 0.02}, "threshold_shift_V": -0.904, "largest_force_left_eV_per_angstrom": 0.069, "dopants": {"Ge": {"effective_coordination_number": 3.95, "oxygen_bond_angstrom": 1.754, "share_of_its_oxygens_on_Si": 0.16, "share_of_its_oxygens_on_Hf": 0.53}, "Zr": {"effective_coordination_number": 4.87, "oxygen_bond_angstrom": 2.055, "share_of_its_oxygens_on_Si": 0.18, "share_of_its_oxygens_on_Hf": 0.64}}, "Si_O_Si_bridges": 45, "oxygens_on_one_Si": 6, "O_O_bonds": 0}, "structure_from_the_learned_potentials": {"cell_angstrom": [10.5, 10.5, 29.0], "elements": "Si O Si O O O O O O Si O O O O Si Si O Si O Si O O O O Si O Si Si O O Si O O Si Si Si O O O Si O Si O O O Si Si Si Si O O O O O O O O O O O Si Si O O Si O O Si O O O O Hf O O O O O O O O O O O Hf Hf Hf O Hf O O O O O Hf Hf O O Hf O Hf O O O Hf O O O O Hf Hf O O Hf O O O O Hf Hf O O Hf Hf O O Hf O O Hf O O O Hf Hf O O O Hf O Hf O Hf O O O O Ge Ge O O O O O Zr O Ge O Zr O Ge O O Ge O Ge O O", "tags": "111010101100101011100001100001100000100110101101111001101110001000011100111121222112111212221112212122221211222122212111211211122111122112212222111111111111111111111111", "positions_angstrom": [[6.735, 9.025, 10.829], [10.214, 1.09, 10.327], [2.633, 8.664, 11.669], [9.895, 1.526, 6.121], [6.076, 2.852, 12.24], [2.95, 8.216, 5.399], [2.286, 6.069, 14.235], [3.954, 6.67, 8.824], [8.717, 2.458, 12.15], [9.843, 1.291, 11.948], [7.539, 0.433, 5.353], [5.524, 9.154, 5.324], [1.454, 7.549, 11.645], [8.316, 4.594, 7.765], [8.672, 10.242, 14.276], [4.426, 3.384, 8.647], [5.883, 9.945, 11.84], [7.225, 4.534, 8.928], [2.044, 2.05, 10.442], [0.412, 2.685, 6.664], [1.203, 8.597, 7.31], [1.874, 0.763, 8.289], [1.94, 2.366, 6.248], [7.369, 5.948, 9.711], [8.099, 6.278, 11.128], [10.326, 4.081, 6.099], [7.068, 9.426, 5.794], [8.041, 10.284, 8.394], [0.317, 2.795, 8.293], [5.793, 8.306, 9.731], [2.159, 1.3, 11.882], [9.375, 7.399, 7.345], [2.1, 6.208, 6.894], [9.219, 7.242, 5.727], [4.06, 9.236, 6.054], [2.875, 1.327, 7.099], [0.776, 1.72, 12.636], [3.12, 4.274, 8.319], [8.546, 5.795, 5.402], [7.532, 3.441, 11.658], [7.609, 7.789, 11.523], [1.636, 7.568, 6.121], [0.873, 1.957, 16.627], [5.764, 4.244, 8.294], [7.527, 3.384, 10.042], [4.526, 3.036, 11.721], [8.265, 1.59, 6.23], [4.347, 8.209, 9.068], [0.551, 6.894, 10.471], [3.678, 4.379, 12.07], [7.695, 10.027, 9.944], [0.289, 7.352, 5.194], [3.415, 0.221, 6.055], [9.734, 6.159, 11.061], [3.318, 8.76, 10.206], [9.588, 9.929, 8.058], [4.296, 7.403, 15.716], [4.598, 2.901, 10.153], [9.298, 10.475, 12.758], [7.849, 1.303, 7.808], [10.303, 8.498, 8.108], [2.657, 5.803, 8.368], [1.463, 5.974, 9.488], [7.112, 9.356, 7.426], [8.732, 4.411, 6.221], [4.313, 8.902, 7.605], [8.168, 8.371, 5.193], [0.917, 1.652, 9.313], [3.547, 8.236, 12.955], [10.484, 8.157, 9.648], [4.19, 2.051, 7.744], [7.878, 3.098, 5.728], [1.042, 9.377, 17.523], [7.073, 10.009, 14.222], [4.264, 2.885, 19.318], [2.768, 8.417, 18.194], [0.86, 4.299, 23.806], [6.564, 1.25, 17.807], [4.361, 4.299, 23.806], [0.861, 9.548, 23.807], [9.613, 1.89, 21.797], [7.798, 6.121, 20.007], [8.352, 7.09, 17.525], [7.861, 9.547, 23.806], [8.379, 1.454, 17.009], [1.154, 6.417, 15.909], [6.15, 1.956, 19.647], [4.362, 9.548, 23.806], [2.76, 6.942, 19.606], [6.112, 9.865, 21.987], [6.11, 1.892, 21.797], [9.612, 9.864, 21.986], [0.344, 8.885, 19.411], [5.741, 1.974, 14.871], [4.488, 4.629, 18.402], [2.61, 8.397, 23.377], [4.358, 7.107, 23.744], [5.933, 4.262, 16.846], [9.612, 3.148, 23.379], [5.884, 6.396, 18.046], [4.362, 5.732, 22.276], [7.864, 4.298, 23.807], [7.864, 7.106, 23.747], [4.363, 1.858, 23.753], [9.726, 7.118, 19.376], [2.611, 4.617, 21.988], [2.952, 5.766, 17.941], [9.653, 10.269, 17.601], [9.612, 4.612, 21.984], [6.112, 3.147, 23.38], [9.612, 8.397, 23.378], [8.225, 8.676, 19.743], [0.862, 7.106, 23.751], [4.363, 0.486, 22.281], [2.606, 7.143, 21.793], [4.316, 5.706, 20.14], [0.862, 1.857, 23.752], [4.55, 8.339, 19.929], [0.031, 3.442, 18.023], [9.513, 0.014, 19.647], [2.613, 1.895, 21.798], [4.465, 0.559, 20.064], [2.537, 1.741, 19.671], [2.612, 3.149, 23.381], [0.861, 0.716, 20.219], [0.944, 6.248, 20.133], [4.247, 9.718, 18.542], [6.113, 4.615, 21.988], [6.112, 7.141, 21.795], [6.514, 7.671, 19.752], [6.658, 3.84, 19.274], [8.901, 1.065, 15.146], [9.65, 5.121, 18.601], [7.863, 0.482, 22.279], [0.861, 5.734, 22.277], [7.671, 0.671, 20.228], [9.285, 8.946, 15.08], [7.862, 1.856, 23.749], [0.863, 0.485, 22.28], [1.818, 8.506, 15.55], [7.864, 5.732, 22.277], [9.615, 7.14, 21.795], [6.112, 8.398, 23.377], [2.613, 9.869, 21.989], [4.123, 10.093, 14.794], [2.578, 0.371, 18.099], [4.79, 4.667, 14.472], [1.987, 3.033, 15.907], [3.21, 4.724, 13.73], [6.992, 7.216, 15.336], [9.843, 6.327, 15.174], [2.14, 10.19, 11.936], [5.881, 8.92, 17.623], [0.394, 7.434, 17.463], [5.479, 0.399, 13.599], [8.582, 3.464, 16.898], [5.802, 7.494, 16.583], [3.714, 1.726, 12.386], [7.691, 4.963, 18.011], [1.089, 4.48, 16.444], [8.687, 7.456, 15.81], [9.415, 1.936, 18.741], [3.63, 3.168, 16.628], [3.373, 8.519, 14.697], [2.343, 3.243, 14.216], [5.122, 3.376, 15.603], [7.676, 5.011, 12.109], [1.591, 3.338, 19.169]]}, "structure_after_r2SCAN": {"cell_angstrom": [10.5, 10.5, 29.0], "elements": "Si O Si O O O O O O Si O O O O Si Si O Si O Si O O O O Si O Si Si O O Si O O Si Si Si O O O Si O Si O O O Si Si Si Si O O O O O O O O O O O Si Si O O Si O O Si O O O O Hf O O O O O O O O O O O Hf Hf Hf O Hf O O O O O Hf Hf O O Hf O Hf O O O Hf O O O O Hf Hf O O Hf O O O O Hf Hf O O Hf Hf O O Hf O O Hf O O O Hf Hf O O O Hf O Hf O Hf O O O O Ge Ge O O O O O Zr O Ge O Zr O Ge O O Ge O Ge O O", "tags": "111010101100101011100001100001100000100110101101111001101110001000011100111121222112111212221112212122221211222122212111211211122111122112212222111111111111111111111111", "positions_angstrom": [[6.783, 9.024, 10.845], [10.298, 1.143, 10.338], [2.682, 8.754, 11.645], [9.895, 1.526, 6.121], [6.194, 2.766, 12.217], [2.95, 8.216, 5.399], [2.916, 6.27, 14.352], [3.954, 6.67, 8.824], [8.826, 2.506, 12.151], [10.0, 1.388, 11.95], [7.539, 0.433, 5.353], [5.524, 9.154, 5.324], [1.511, 7.616, 11.649], [8.316, 4.594, 7.765], [9.035, 10.355, 14.288], [4.426, 3.384, 8.647], [6.075, 10.003, 11.902], [7.229, 4.535, 8.927], [2.126, 2.114, 10.39], [0.412, 2.685, 6.664], [1.203, 8.597, 7.31], [1.874, 0.763, 8.289], [1.94, 2.366, 6.248], [7.398, 5.945, 9.711], [8.145, 6.28, 11.122], [10.326, 4.081, 6.099], [7.068, 9.426, 5.794], [8.041, 10.284, 8.394], [0.317, 2.795, 8.293], [5.765, 8.335, 9.792], [2.268, 1.384, 11.848], [9.375, 7.399, 7.345], [2.1, 6.208, 6.894], [9.219, 7.242, 5.727], [4.06, 9.236, 6.054], [2.875, 1.327, 7.099], [0.919, 1.884, 12.615], [3.12, 4.274, 8.319], [8.546, 5.795, 5.402], [7.623, 3.444, 11.642], [7.639, 7.777, 11.516], [1.636, 7.568, 6.121], [1.485, 2.104, 16.644], [5.764, 4.244, 8.294], [7.563, 3.383, 10.03], [4.643, 3.061, 11.7], [8.265, 1.59, 6.23], [4.344, 8.216, 9.071], [0.597, 6.935, 10.492], [4.006, 4.506, 12.057], [7.731, 10.005, 9.935], [0.289, 7.352, 5.194], [3.415, 0.221, 6.055], [9.78, 6.183, 11.073], [3.286, 8.82, 10.142], [9.588, 9.929, 8.058], [5.02, 7.637, 15.419], [4.675, 2.895, 10.136], [9.523, 10.549, 12.725], [7.849, 1.303, 7.808], [10.303, 8.498, 8.108], [2.657, 5.803, 8.368], [1.48, 5.991, 9.499], [7.112, 9.356, 7.426], [8.732, 4.411, 6.221], [4.313, 8.902, 7.605], [8.168, 8.371, 5.193], [0.97, 1.688, 9.31], [3.713, 8.368, 12.839], [10.503, 8.171, 9.647], [4.19, 2.051, 7.744], [7.878, 3.098, 5.728], [1.793, 9.742, 17.506], [7.439, 10.081, 14.288], [5.035, 3.293, 19.303], [3.562, 8.81, 18.117], [1.643, 4.698, 23.747], [7.26, 1.506, 17.797], [5.145, 4.698, 23.747], [1.644, 9.947, 23.748], [10.396, 2.289, 21.738], [8.554, 6.457, 19.985], [9.05, 7.443, 17.591], [8.644, 9.946, 23.747], [9.066, 1.72, 16.979], [1.944, 6.621, 16.139], [6.91, 2.318, 19.613], [5.146, 9.947, 23.748], [3.488, 7.374, 19.55], [6.895, 10.264, 21.928], [6.893, 2.291, 21.738], [10.396, 10.264, 21.927], [1.142, 9.248, 19.414], [6.279, 2.146, 14.918], [5.123, 5.0, 18.312], [3.394, 8.796, 23.318], [5.141, 7.507, 23.685], [6.565, 4.537, 16.788], [10.396, 3.547, 23.32], [6.545, 6.722, 17.945], [5.145, 6.132, 22.217], [8.647, 4.697, 23.748], [8.647, 7.505, 23.688], [5.146, 2.257, 23.695], [10.475, 7.458, 19.356], [3.394, 5.016, 21.929], [3.57, 6.166, 17.806], [10.364, 10.559, 17.571], [10.396, 5.011, 21.925], [6.895, 3.546, 23.321], [10.396, 8.796, 23.319], [8.974, 9.033, 19.718], [1.645, 7.505, 23.692], [5.146, 0.885, 22.222], [3.389, 7.542, 21.734], [5.006, 6.101, 20.033], [1.646, 2.256, 23.694], [5.384, 8.736, 19.799], [0.712, 3.733, 18.058], [10.275, 0.351, 19.626], [3.397, 2.294, 21.74], [5.241, 0.939, 19.994], [3.327, 2.093, 19.614], [3.395, 3.548, 23.322], [1.638, 1.1, 20.154], [1.719, 6.594, 20.083], [5.065, 10.114, 18.414], [6.896, 5.014, 21.93], [6.896, 7.54, 21.736], [7.3, 7.989, 19.67], [7.452, 4.182, 19.213], [9.308, 1.211, 15.094], [10.359, 5.435, 18.561], [8.646, 0.882, 22.22], [1.644, 6.134, 22.218], [8.441, 1.043, 20.191], [9.804, 9.13, 15.027], [8.645, 2.255, 23.69], [1.646, 0.884, 22.221], [2.443, 8.71, 15.591], [8.647, 6.131, 22.218], [10.398, 7.539, 21.736], [6.895, 8.797, 23.318], [3.396, 10.268, 21.931], [4.508, 10.313, 14.613], [3.374, 0.744, 18.028], [5.378, 4.804, 14.349], [2.605, 3.188, 15.933], [3.738, 4.899, 13.758], [7.732, 7.203, 15.369], [10.606, 6.531, 15.377], [2.168, 10.276, 11.9], [6.537, 9.266, 17.3], [1.124, 7.784, 17.542], [5.956, 0.62, 13.589], [9.28, 3.731, 16.861], [6.444, 7.755, 16.418], [3.795, 1.802, 12.341], [8.398, 5.275, 17.907], [1.731, 4.643, 16.449], [9.388, 7.648, 15.852], [10.113, 2.226, 18.715], [4.253, 3.455, 16.615], [3.874, 8.684, 14.567], [2.897, 3.401, 14.235], [5.74, 3.616, 15.577], [7.726, 5.006, 12.094], [2.378, 3.677, 19.062]]}, "run_times": ["melt and quench of 2 cells with the learned potential PET-MAD, 64 runs (168 atoms): 2,061 to 5,232 s each on 4 vCPUs (AMD EPYC, Intel Xeon).", "r²SCAN relaxation, 128 runs (168 atoms): 105 to 713 s each on 16 vCPUs (AMD EPYC, Intel Xeon).", "HSE06 single point, 3 runs (168 atoms): 410 to 518 s each on 16 vCPUs (AMD EPYC)."]}